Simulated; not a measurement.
{"formula": "MgCd4Te5", "space_group": "I-4m2", "property": "Seebeck coefficient against doping and temperature", "of": {"carriers": "electrons"}, "method": {"name": "Boltzmann equation at a constant relaxation time, on HSE06's bands with spin–orbit coupling, as our own script fitted them to its levels and r²SCAN's", "program": "The DFT code and BoltzTraP2 26.3.1", "known_error": "In our only tests with gaps over 1 eV in r²SCAN, on three oxides and TiCoSb, whose gaps reach 2.2 eV, it fell short of all 14 measured coefficients, typically by a third. Our checks add no k-points between the lines that a note describes, so a value can occasionally be off by several times what they show, above all where many bands cross near an edge, as in a supercell."}, "notes": ["Each mass is that of one parabolic band with as many electrons and the same conductivity or Seebeck coefficient.", "The values without an axis are for grains of all orientations side by side.", "While one sign of carrier conducts, the coefficient depends on how the relaxation time changes with energy, and not on its length. The second set of values has scattering in proportion to the density of states, which in doped crystals missed measurements by more, nearly always falling short, and sometimes had the wrong sign.", "The highest power factor is sought among the dopings of 10¹⁷ to 10²¹ per cm³ that give the coefficient the carriers' own sign, and leave the Fermi level within 0.5 eV of the gap.", "Doping only moves the Fermi level in the static crystal's bands, which is crude at 10²¹ per cm³. Phonon drag and polarons are left out, and whether the crystal can be so doped or so heated isn't calculated.", "The remaining notes are on the crystal's structure and ground state.", "The gap in r²SCAN+rVV10 is typically 20 to 30% too narrow, by our tests.", "With spin–orbit coupling a gap in r²SCAN+rVV10 is usually too narrow, so it needn't be nearer the real one than the gap without."], "caution": "Some of these results are doubtful; see the notes after them.", "structure": {"cell": {"a": 4.602, "c": 32.477}, "sites": [["Mg", "2a", 0, 0, 0], ["Cd", "4e", 0, 0, 0.1997], ["Cd", "4e", 0, 0, 0.4009], ["Te", "2c", 0, 0.5, 0.25], ["Te", "4f", 0, 0.5, 0.0484], ["Te", "4f", 0, 0.5, 0.6494]], "relaxed_in": "r²SCAN+rVV10", "starting_structure": "a calculated one, made by putting other elements into a structure from the Materials Project or the Crystallography Open Database and relaxing it with the learned potential PET-OMat"}, "values": {"net_doping_per_cm3": [1e+18, 1e+19, 1e+20, 1e+21], "seebeck_coefficient_microvolt_per_K": {"300 K": [-226, -78, -21, null], "600 K": [-316, -140, -41, null], "900 K": [-372, -187, -60, null]}, "seebeck_coefficient_with_scattering_by_density_of_states_microvolt_per_K": {"300 K": [-179, -44, -1, null], "600 K": [-260, -90, -3, null], "900 K": [-311, -128, -8, null]}, "seebeck_coefficient_by_axis_microvolt_per_K": {"a": {"300 K": [-226, -78, -22, null], "600 K": [-316, -140, -44, null], "900 K": [-372, -188, -67, null]}, "c": {"300 K": [-226, -78, -19, null], "600 K": [-315, -139, -33, null], "900 K": [-370, -184, -44, null]}}, "conductivity_over_relaxation_time_1e18_per_ohm_m_s": {"300 K": [0.22, 2.0, 13, null], "600 K": [0.2, 1.9, 13, null], "900 K": [0.19, 1.8, 12, null]}, "conductivity_over_relaxation_time_by_axis_1e18_per_ohm_m_s": {"a": {"300 K": [0.22, 2.0, 13, null], "600 K": [0.21, 1.9, 13, null], "900 K": [0.19, 1.8, 13, null]}, "c": {"300 K": [0.21, 1.9, 12, null], "600 K": [0.2, 1.8, 12, null], "900 K": [0.18, 1.7, 11, null]}}, "undoped_seebeck_coefficient_microvolt_per_K": {"900 K": -604}, "undoped_seebeck_coefficient_with_scattering_by_density_of_states_microvolt_per_K": {"900 K": -874}, "undoped_seebeck_coefficient_by_axis_microvolt_per_K": {"a": {"900 K": -565}, "c": {"900 K": -693}}, "undoped_conductivity_over_relaxation_time_1e18_per_ohm_m_s": {"900 K": 0.00025}, "undoped_conductivity_over_relaxation_time_by_axis_1e18_per_ohm_m_s": {"a": {"900 K": 0.00026}, "c": {"900 K": 0.00023}}, "undoped_carriers_of_each_sign_per_cm3": {"900 K": 1100000000000000.0}, "fermi_level_above_the_conduction_band_bottom_eV": {"300 K": [0.01, 0.13, 0.48, null], "600 K": [-0.05, 0.11, 0.47, null], "900 K": [-0.14, 0.07, 0.46, null]}, "conductivity_mass_in_electron_masses": {"300 K": [0.13, 0.14, 0.22, null], "600 K": [0.14, 0.15, 0.22, null], "900 K": [0.15, 0.16, 0.23, null]}, "seebeck_mass_in_electron_masses": {"300 K": [0.12, 0.13, 0.15, null], "600 K": [0.12, 0.13, 0.15, null], "900 K": [0.13, 0.13, 0.15, null]}, "highest_power_factor_over_relaxation_time_1e10_W_per_m_K2_s": {"300 K": 1.4, "600 K": 3.7, "900 K": 6.5}, "doping_at_that_power_factor_per_cm3": {"300 K": 4e+18, "600 K": 1e+19, "900 K": 2e+19}, "seebeck_coefficient_at_that_power_factor_microvolt_per_K": {"300 K": -134, "600 K": -138, "900 K": -142}, "gap_of_these_bands_eV": 1.56}, "ground_state": {"method": "r²SCAN+rVV10", "program": "dft", "energy_above_hull_meV_per_atom": 1, "magnetic_order": "none"}, "notes_on_the_results": {"notes": ["The bands are r²SCAN's, corrected by a fit to HSE06's own levels at 36 k-points. Near the edges the fit misses a point that is left out of it by about 1 meV, on average.", "The bands have a gap of 1.56 eV, against a gap of 1.26 eV in r²SCAN with spin–orbit coupling.", "The sums count the calculated bands' states within 1.2 eV of the band edges, with BoltzTraP2's limit on the Fermi function's argument (fd._FD_XMAX) set to 60. For the second set, our script finds the mean squared velocity at each energy in bins of 0.005 meV, on up to eight randomly shifted k-meshes.", "BoltzTraP2 interpolated the bands from 274 k-points that symmetry leaves distinct, and misses further points near the edges by about 1 meV. The crystal's lattice planes lie up to 16.2 Å apart, so each k-point near a band edge was put on a line of 16 across the zone, at right angles to those planes. As a check, the sums were repeated with lines of half as many, and with a Fourier series that is smoother from one line to the next, each time with other random shifts. That changes the given tables of Seebeck coefficients and conductivities by 1% or less, with a coefficient's size taken as at least 86 μV/K and at most 500.", "The undoped values hang on the gap, and the coefficient above all on the assumption that electrons and holes have the same relaxation time. At 900 K they hold only for a perfect crystal, since a real one's defects can outnumber so few carriers. At 300 and 600 K so few carriers cross the gap that they aren't given.", "A null Seebeck coefficient at one doping is where the Fermi level would lie over 0.5 eV beyond the gap, which wasn't calculated."]}, "run_times": {"this_property": ["r²SCAN single point, 2 runs (10 atoms): 7 s (25 k-points) and 15 s (128 k-points) on 4 vCPUs (Intel Xeon Platinum 8488C).", "r²SCAN single point with band energies, 2 runs (10 atoms, 25 k-points): 10 s (bands at 3 k-points) and 24 s (bands at 49 k-points) on 4 vCPUs.", "r²SCAN+SOC single point with band energies, 4 runs (10 atoms, 25 k-points): from 20 s (bands at 15 k-points) to 39 s (bands at 53 k-points) on 16 vCPUs, summing to 1.7 min.", "r²SCAN+SOC single point with band energies (10 atoms, 25 k-points, bands at 6 k-points): 49 s on 4 vCPUs (Intel Xeon Platinum 8259CL).", "Gaussian-process model of a hybrid's correction to the bands, 3 runs: 1 to 2 s each on 4 vCPUs, summing to 5 s.", "HSE06+SOC single point with band energies, 5 runs (10 atoms, 25 k-points, bands at 6 k-points, light settings): 83 s to 2.0 min each on 32 vCPUs (AMD EPYC), summing to 8.1 min.", "r²SCAN+SOC single point with band energies, 3 runs (10 atoms, 25 k-points): from 89 s (bands at 61 k-points) to 94 s (bands at 62 k-points) on 16 vCPUs (Intel Xeon), summing to 4.6 min.", "BoltzTraP2, band interpolation and Boltzmann transport, 3 runs (10 atoms, 16 bands): from 24 s to 29 s (both of those: 274 irreducible k-points) on 4 vCPUs (AMD EPYC), summing to 79 s.", "Together these used 6.2 vCPU-hours."]}}